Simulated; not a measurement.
{"formula": "Sr2SnI6", "space_group": "C2/m", "property": "spin–orbit splittings at the band edges", "method": {"name": "r²SCAN with spin–orbit coupling", "program": "dft", "known_error": "In our tests on 11 semiconductors with no atom heavier than tellurium, r²SCAN's split-off energies were typically 5% under the measured ones (in Carrier and Wei, arXiv:cond-mat/0403409), while its gaps are usually too narrow, and its spin splittings have had only one test against measurement (Sakano et al., arXiv:1205.3005)."}, "notes": ["The bands, and so the gap, were made self-consistent with spin–orbit coupling, with no atom moved.", "The crystal has an inversion, which with time reversal keeps every level twofold, so no band's spins are split.", "Coordinates of k are in the reciprocal axes of the conventional cell.", "The remaining notes are on the crystal's structure and ground state.", "The gap of a halide in r²SCAN+rVV10 is typically 25 to 35% too narrow, by our tests.", "With spin–orbit coupling a gap in r²SCAN+rVV10 is usually too narrow, so it needn't be nearer the real one than the gap without."], "structure": {"cell": {"a": 19.374, "b": 4.664, "c": 8.842, "beta": 98.1}, "sites": [["Sr", "4i", 0.334, 0, 0.6726], ["Sn", "2a", 0, 0, 0], ["I", "4i", 0.166, 0, 0.0682], ["I", "4i", 0.1635, 0, 0.5857], ["I", "4i", 0.4958, 0, 0.2477]], "relaxed_in": "r²SCAN+rVV10", "starting_structure": "a guess, made by putting other elements into another crystal's structure, and relaxing or resizing it with learned potentials"}, "values": {"r²SCAN_gap_without_the_coupling_eV": 2.64, "r²SCAN_gap_with_the_coupling_eV": 2.52, "valence_top_at": "near k = (0.99, 0.2, −0.5)", "conduction_bottom_at": "zone-boundary point k = (1, 0, −0.5)", "valence_spin_splitting_meV": 0, "valence_spin_splitting_coefficient_α_eV_Å": 0, "conduction_spin_splitting_meV": 0, "conduction_spin_splitting_coefficient_α_eV_Å": 0}, "ground_state": {"method": "r²SCAN+rVV10", "program": "dft", "energy_above_hull_meV_per_atom": 12, "magnetic_order": "none"}, "notes_on_the_results": {"notes": ["Without the coupling, neither edge is a threefold level that lies clear of the other bands, so no split-off energy is given."]}, "run_times": {"this_property": ["r²SCAN single point, 2 runs (9 atoms): 10 s (25 k-points) and 48 s (120 k-points) on 4 vCPUs (Intel Xeon).", "r²SCAN single point with band energies (9 atoms, 25 k-points, bands at 80 k-points): 13 s on 16 vCPUs (Intel Xeon).", "r²SCAN single point with band energies, 2 runs (9 atoms, 25 k-points): 8 s (bands at 17 k-points) and 54 s (bands at 47 k-points) on 4 vCPUs.", "r²SCAN+SOC single point with band energies (9 atoms, 25 k-points, with a search for the band edges over many further k-points): 20 s on 16 vCPUs (Intel Xeon).", "Together these used 17 vCPU-minutes."]}}